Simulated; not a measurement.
{"formula": "AlSbO4", "space_group": "I4_1md", "property": "surface energy and band edges", "of": {"face": "(3 1 0)", "terminations": ["2 O, with 2 O at 0.23 Å, AlSb at 0.39 Å and 2 O at 0.79 Å beneath it as cut", "2 O, with AlSb at 1.18 Å beneath it as cut"]}, "method": {"name": "r²SCAN on a slab", "program": "dft"}, "notes": ["The cut isn't flat, but goes round some atoms.", "The cut breaks 6.6 Al–O (1.94 Å) and 6.6 Sb–O (1.99 Å) bonds per nm², for the two new faces together.", "The slab's two sides differ, so its energy and stress are their means, and any pair of numbers is in the order of the terminations.", "The slab is bare and stoichiometric. A learned potential (PET-OMat) chose its cut.", "The values leave out spin–orbit coupling.", "The remaining notes are on the crystal's structure and ground state.", "The gap in r²SCAN is typically 20 to 30% too narrow, by our tests."], "caution": "Some of these results are doubtful; see the notes after them.", "structure": {"cell": {"a": 6.418, "c": 5.952}, "sites": [["Al", "4a", 0, 0, 0], ["Sb", "4a", 0, 0, 0.4858], ["O", "8b", 0, 0.1903, 0.75], ["O", "8b", 0, 0.1986, 0.2375]], "relaxed_in": "r²SCAN", "starting_structure": "a calculated one from the Open Quantum Materials Database", "slab": {"atoms": 108, "thickness_A": 18.3, "surface_cell": {"a": 5.95, "b": 10.58, "gamma": 106.3}}}, "values": {"mean_surface_energy_J_per_m2": null, "ionisation_energy_eV": null, "electron_affinity_eV": null}, "ground_state": {"method": "r²SCAN", "program": "dft", "energy_above_hull_meV_per_atom": 0, "magnetic_order": "none"}, "notes_on_the_results": {"notes": ["As cut, the slab has an electric field inside, from a polar cut or from charge that passes between its sides, and it wasn't relaxed. Another termination of this face needn't have one. Such a field tilts a slab's levels, and makes its energy depend on its thickness. So its figures are unreliable, and none is given as a value."], "on_the_method": {"known_error": "None applies, since it gives no value."}}, "run_times": {"this_property": ["The learned potential PET-OMat, first guess at the structure, which DFT may not use (12 atoms): 11 s on 4 vCPUs (AMD EPYC).", "The learned potential PET-OMat, screening and relaxations of candidate slabs, 4 runs (at most 128 atoms): from 73 s (1 face) to 5.7 min (13 faces) on 16 vCPUs (AMD EPYC), summing to 11 min.", "r²SCAN relaxation in a fixed cell, 4 runs (9 k-points, cell with vacuum): from 13 s (36 atoms, 5 steps) to 24 s (72 atoms, 6 steps) on 16 vCPUs (AMD EPYC), summing to 73 s.", "r²SCAN single point, 9 runs: from 22 s (48 atoms, 16 k-points, cell with vacuum) to 5.7 min (108 atoms, 60 k-points, cell with vacuum) on 16 vCPUs (AMD EPYC), summing to 13 min.", "r²SCAN single point, 7 runs: from 8 s (12 atoms, 128 k-points) to 40 s (36 atoms, 16 k-points, cell with vacuum) on 4 vCPUs (AMD EPYC), summing to 2.4 min.", "r²SCAN single point with band energies, 2 runs (16 k-points, cell with vacuum): 54 s (72 atoms, bands at 22 k-points) and 60 s (60 atoms, bands at 38 k-points) on 16 vCPUs (AMD EPYC).", "r²SCAN single point with band energies, 2 runs (12 atoms, bands at 1 k-point): 7 s (4×4×4 k-mesh) and 8 s (5×5×5 k-mesh) on 4 vCPUs (AMD EPYC).", "HSE06 single point (12 atoms, 5×5×5 k-mesh): 14 s on 16 vCPUs (AMD EPYC).", "HSE06 single point, 2 runs (cell with vacuum): 41 s (48 atoms, 6 k-points) and 43 s (36 atoms, 9 k-points) on 16 vCPUs (AMD EPYC).", "Together these used 7.7 vCPU-hours.", "These runs were for 4 cuts of its faces together."]}}